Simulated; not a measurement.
{"conductor": "MoP (WC type)", "space_group": "P-6m2 (187)", "shape": "a free-standing (0001) film with both faces ending in Mo", "atoms_in_the_bare_cut's_repeat": "Mo3P2", "cover_on_the_upper_face": "Cl", "nominal_thickness_nm_at_r²SCAN's_lattice": 0.8, "series": ["The (0001) films of MoP (WC type) with both faces ending in Mo, with Cl on the upper face", "Covers on the 0.80 nm (0001) film of MoP (WC type) with both faces ending in Mo"], "about": "The ballistic conductance counts the channels that are open along the current, with the atoms at rest. It's the most that this perfect periodic structure could pass, with ideal contacts, and isn't a resistivity: a real line conducts far less once it's longer than a mean free path, and roughness can scatter its surface's states most.", "method": "Plane-wave PAW DFT in VASP, in r²SCAN, PBEsol, RPBE and PBEsol+SOC, at 450 eV, with the datasets P, Cl and Mo_pv, about 13 Å of vacuum and no dipole correction. The structure is r²SCAN's, and in PBEsol and RPBE it's scaled evenly to that method's own bulk volume, without being relaxed again. PBEsol+SOC adds spin–orbit coupling to PBEsol's converged potential, without further self-consistency. The self-consistent run, which gives the work function, has a Gaussian smearing of 0.06 eV, and k-points that span 60 Å or more. In its fixed potential we took the bands and their slopes at 1118 k-points in r²SCAN, on a mesh that is 3 times as fine near the Fermi level. Our own script then continued each level linearly across its cell of that mesh, found the chemical potential at 300 K, and averaged the number of open channels over the electrons' energies. The bulk's values are calculated likewise, along the same direction. The nominal thickness is that of a layer that holds the conductor's atoms at the bulk's mean volume for an atom. The adsorption energy is over the bare film and half of a molecule of Cl2, at 0 K and with no zero-point energy, so a negative one binds. 1 fΩ m² is 10⁻¹⁵ Ω m², and one quantum is 77.5 µS.", "structure_found_by": "It's a flat cut through the crystal. It keeps r²SCAN's bulk lattice along its plane, in the shortest repeat. PBEsol relaxed all its atoms, both as cut and from a shaken start with no symmetry. The shaken one ended no lower, to within 4 meV, so r²SCAN then relaxed the other. Longer repeats and other packings weren't searched, so it needn't be the lowest form, and a real film might reconstruct or break up. One Cl atom in each 2 of those repeats was then set on the upper face at 6 places in turn, and the whole film was shaken and relaxed in PBEsol. Those ended up to 0.07 eV apart, and r²SCAN relaxed the lowest, in any symmetry that it nearly had and that cost it no energy. It did the same for the next that was over 0.02 eV higher, and this is the lower of the two. Other coverages, other orders and starts beneath the face weren't tried. The cover has one atom in every 2 repeats of the bare film, or 5.5 per nm². It's perfectly ordered, so it changes the bands but scatters nothing. Its atoms lie 3.2 Å apart, in rows that are 5.6 Å apart and run at 60° to [11-20] and 30° to [1-100]. r²SCAN's relaxation has 0.1 eV of smearing, and k-points that span 40 Å or more. With those it also tried a start with parallel moments and one with mixed signs. No moment of 0.1 μB stayed that lowers the cell by 3 meV, so the final runs start with no spin. The bare film, with which it's compared, is magnetic.", "tests": "Our sums gave free electrons' exact conductance within 1% in one, two and three dimensions, but they can miscount at a node or a small gap, usually upwards, unless the mesh there is very fine. Several metals' bulk conductances are within about 1% of those that a second code, our DFT code, gave by another method, and CoSi's and CuAl2's within 3%. A finer mesh moved most tested bulks' by at most about 1%. In seven films, of Cu, Ru, Mo, NiAl, MoP, CoSi and NbAs, a cutoff of 600 eV, 5 Å more vacuum, denser k-points or a finer mesh for the bands moved r²SCAN's conductance by at most 1.1%, its excess energy by 0.4% and its work function by 0.03 eV (0.7%). ", "lab_check": "The conductance hasn't been checked against measurements. The work functions missed our check, on 24 clean faces of ten elements, in films of 1.5 nm or more, against Derry, Kern and Worth's recommended values (as arXiv:1902.07811 quotes them). On average r²SCAN's were 0.28 eV (5.9%) off, PBEsol's 0.20 eV (4.2%) and RPBE's 0.41 eV (8.7%), mostly too low, where our mark was 5%. Their changes between faces were 38 to 43% off, against a mark of 35%, though about 89% had the right sign.", "doubts": ["Some of these results are doubtful; see the notes after them."], "results": {"r²SCAN": {"ballistic_conductance_along": {"[11-20]": {"in_quanta_of_2e2_over_h_per_nm_of_width": 6.44, "per_area_of_the_cross_section_per_fOhm_m2": 0.628, "the_bulk's_per_fOhm_m2": 0.6, "over_the_bulk's": 1.05, "over_the_bare_film's": 0.901, "quanta_with_the_chemical_potential_shifted_by_eV": {"-0.2": 8.07, "-0.1": 7.44, "+0.1": 4.51, "+0.2": 4.5}, "conductivity_over_the_bulk's_if_all_states_had_one_lifetime": 0.393}, "[1-100]": {"in_quanta_of_2e2_over_h_per_nm_of_width": 6.85, "per_area_of_the_cross_section_per_fOhm_m2": 0.668, "the_bulk's_per_fOhm_m2": 0.593, "over_the_bulk's": 1.12, "over_the_bare_film's": 0.936, "quanta_with_the_chemical_potential_shifted_by_eV": {"-0.2": 8.61, "-0.1": 7.48, "+0.1": 5.38, "+0.2": 5.67}, "conductivity_over_the_bulk's_if_all_states_had_one_lifetime": 0.441}}, "the_bulk's_density_of_states": 0.369, "mean_of_the_two_faces'_work_functions_eV": 4.27, "adsorption_energy_eV_per_atom": -3.28}, "PBEsol": {"lengths_scaled_by": 0.993, "ballistic_conductance_along": {"[11-20]": {"in_quanta_of_2e2_over_h_per_nm_of_width": 7.07, "per_area_of_the_cross_section_per_fOhm_m2": 0.693, "the_bulk's_per_fOhm_m2": 0.628, "over_the_bulk's": 1.1, "over_the_bare_film's": 0.667, "quanta_with_the_chemical_potential_shifted_by_eV": {"-0.2": 8.14, "-0.1": 8.16, "+0.1": 5.56, "+0.2": 5.52}, "conductivity_over_the_bulk's_if_all_states_had_one_lifetime": 0.453}, "[1-100]": {"in_quanta_of_2e2_over_h_per_nm_of_width": 7.49, "per_area_of_the_cross_section_per_fOhm_m2": 0.735, "the_bulk's_per_fOhm_m2": 0.62, "over_the_bulk's": 1.19, "over_the_bare_film's": 0.701, "quanta_with_the_chemical_potential_shifted_by_eV": {"-0.2": 8.67, "-0.1": 8.17, "+0.1": 6.25, "+0.2": 6.74}, "conductivity_over_the_bulk's_if_all_states_had_one_lifetime": 0.505}}, "density_of_states_at_the_chemical_potential_per_eV_and_atom_of_the_conductor": 1.05, "the_bulk's_density_of_states": 0.384, "mean_of_the_two_faces'_work_functions_eV": 4.27, "adsorption_energy_eV_per_atom": -3.29}, "RPBE": {"lengths_scaled_by": 1.0061, "ballistic_conductance_along": {"[11-20]": {"in_quanta_of_2e2_over_h_per_nm_of_width": 6.91, "per_area_of_the_cross_section_per_fOhm_m2": 0.669, "the_bulk's_per_fOhm_m2": 0.604, "over_the_bulk's": 1.11, "over_the_bare_film's": 0.683, "quanta_with_the_chemical_potential_shifted_by_eV": {"-0.2": 8.38, "-0.1": 7.94, "+0.1": 5.28, "+0.2": 5.11}, "conductivity_over_the_bulk's_if_all_states_had_one_lifetime": 0.451}, "[1-100]": {"in_quanta_of_2e2_over_h_per_nm_of_width": 7.34, "per_area_of_the_cross_section_per_fOhm_m2": 0.711, "the_bulk's_per_fOhm_m2": 0.597, "over_the_bulk's": 1.19, "over_the_bare_film's": 0.716, "quanta_with_the_chemical_potential_shifted_by_eV": {"-0.2": 8.86, "-0.1": 7.98, "+0.1": 6.06, "+0.2": 6.35}, "conductivity_over_the_bulk's_if_all_states_had_one_lifetime": 0.499}}, "density_of_states_at_the_chemical_potential_per_eV_and_atom_of_the_conductor": 1.14, "the_bulk's_density_of_states": 0.408, "mean_of_the_two_faces'_work_functions_eV": 4.08, "adsorption_energy_eV_per_atom": -2.76}, "PBEsol+SOC": {"lengths_scaled_by": 0.993, "ballistic_conductance_along": {"[11-20]": {"in_quanta_of_2e2_over_h_per_nm_of_width": 7.02, "per_area_of_the_cross_section_per_fOhm_m2": 0.689, "the_bulk's_per_fOhm_m2": 0.627, "over_the_bulk's": 1.1, "over_the_bare_film's": 0.681, "quanta_with_the_chemical_potential_shifted_by_eV": {"-0.2": 8.1, "-0.1": 8.02, "+0.1": 5.57, "+0.2": 5.39}, "conductivity_over_the_bulk's_if_all_states_had_one_lifetime": 0.446}, "[1-100]": {"in_quanta_of_2e2_over_h_per_nm_of_width": 7.46, "per_area_of_the_cross_section_per_fOhm_m2": 0.732, "the_bulk's_per_fOhm_m2": 0.619, "over_the_bulk's": 1.18, "over_the_bare_film's": 0.716, "quanta_with_the_chemical_potential_shifted_by_eV": {"-0.2": 8.59, "-0.1": 8.12, "+0.1": 6.3, "+0.2": 6.56}, "conductivity_over_the_bulk's_if_all_states_had_one_lifetime": 0.501}}, "density_of_states_at_the_chemical_potential_per_eV_and_atom_of_the_conductor": 1.05, "the_bulk's_density_of_states": 0.385}}, "agreement_on_the_conductance_per_area": {"[11-20]": {"range_across_methods_as_percent_of_their_mean": 10, "it_is": "above the bulk's in every method"}, "[1-100]": {"range_across_methods_as_percent_of_their_mean": 9, "it_is": "above the bulk's in every method"}}, "inside_the_film": {"about": "In r²SCAN. The shares of the conductance along [11-20] weigh each state by its projections on the atoms' spheres, which favour d orbitals.", "layers": 5, "spacings_of_the_top_layers_in_the_bulk_and_here_A": [[1.59, 1.453], [1.59, 1.639], [1.59, 1.667]], "the_cover": {"atoms_per_nm2": 5.5, "height_over_the_conductor's_highest_atom_A": 1.8, "bonds_within_1.25_times_its_shortest_A": {"Mo": [2.5, 2.5, 2.55]}, "percent_of_the_conductance": 0.8}, "percent_of_the_conductance_by_layer_from_the_top": [["Mo2", 35.3], ["P2", 0.8], ["Mo2", 30.0], ["P2", 1.0], ["Mo2", 32.1]]}, "structure_in_r²SCAN": {"repeat_A": [[4.8539, 2.8024, 0.0], [-1.618, 2.8024, 0.0]], "currents'_directions": {"[11-20]": [1.0, 0.0, 0.0], "[1-100]": [0.0, -1.0, 0.0]}, "atoms_A": [["Mo", 0.152, 0.087, 7.649], ["P", 1.772, 1.022, 9.071], ["Mo", 0.173, 0.099, 10.704], ["P", 1.728, 0.997, 12.458], ["Mo", -0.004, -0.003, 13.797], ["Mo", 1.77, 2.889, 7.658], ["P", 3.378, 3.818, 9.058], ["Mo", 1.766, 2.887, 10.759], ["P", 3.432, 3.849, 12.284], ["Mo", 1.974, 3.007, 13.851], ["Cl", -1.522, -0.879, 15.648]]}, "notes_on_the_results": {"doubts": ["Cl atoms this close in their rows probably repel one another, so they bind more weakly than in a sparser cover, and their overlap may be much of the change in conductance.", "Of the bare film. It has moments in r²SCAN, unlike the bulk in these runs. r²SCAN tends to overestimate a metal's moments, so they may be too large or spurious.", "Of the bare film. The methods differ by over half on the largest moment, which is part of their spread."]}, "run_times": ["r²SCAN relaxation of a bulk crystal, in VASP, 4 runs (1 to 2 atoms): 13 to 80 s each on 16 vCPUs (AMD EPYC).", "r²SCAN bands of a bulk crystal, in VASP (2 atoms): 307 s on 16 vCPUs (AMD EPYC).", "PBEsol relaxation of a bulk crystal, in VASP, 4 runs (1 to 2 atoms): 6 to 25 s each on 16 vCPUs (AMD EPYC).", "PBEsol bands of a bulk crystal, in VASP (2 atoms): 85 s on 16 vCPUs (Intel Xeon).", "RPBE relaxation of a bulk crystal, in VASP, 4 runs (1 to 2 atoms): 9 to 28 s each on 16 vCPUs (AMD EPYC).", "RPBE bands of a bulk crystal, in VASP (2 atoms): 112 s on 16 vCPUs (AMD EPYC).", "PBEsol bands with spin–orbit coupling of a bulk crystal, in VASP (2 atoms): 344 s on 16 vCPUs (AMD EPYC).", "PBEsol relaxation of a film, in VASP, 10 runs (5 to 11 atoms): 47 to 1,884 s each on 16 vCPUs (AMD EPYC, Intel Xeon).", "r²SCAN relaxation of a film, in VASP, 4 runs (5 to 11 atoms): 129 to 907 s each on 16 vCPUs (AMD EPYC).", "r²SCAN single point of a film, in VASP, 9 runs (5 to 11 atoms): 277 to 1,175 s each on 16 vCPUs (AMD EPYC, Intel Xeon).", "r²SCAN bands of a film, in VASP, 2 runs (5 to 11 atoms): 3,010 to 8,140 s each on 16 vCPUs (AMD EPYC).", "r²SCAN single point of a bulk crystal, in VASP, 2 runs (1 to 2 atoms): 17 to 59 s each on 16 vCPUs (AMD EPYC, Intel Xeon).", "PBEsol bands of a film, in VASP, 2 runs (5 to 11 atoms): 1,839 to 3,156 s each on 16 vCPUs (AMD EPYC).", "PBEsol single point of a film, in VASP, 3 runs (5 atoms): 99 to 324 s each on 16 vCPUs (AMD EPYC, Intel Xeon).", "PBEsol single point of a bulk crystal, in VASP, 2 runs (1 to 2 atoms): 12 to 16 s each on 16 vCPUs (AMD EPYC, Intel Xeon).", "RPBE bands of a film, in VASP, 2 runs (5 to 11 atoms): 1,174 to 3,086 s each on 16 vCPUs (AMD EPYC, Intel Xeon).", "RPBE single point of a film, in VASP, 3 runs (5 atoms): 124 to 252 s each on 16 vCPUs (AMD EPYC).", "RPBE single point of a bulk crystal, in VASP, 2 runs (1 to 2 atoms): 9 to 16 s each on 16 vCPUs (AMD EPYC).", "PBEsol bands with spin–orbit coupling of a film, in VASP, 2 runs (5 to 11 atoms): 2,036 to 25,057 s each on 16 vCPUs (AMD EPYC, Intel Xeon).", "PBEsol relaxation of a film, in VASP, which ended unfinished (11 atoms): 1,695 s on 16 vCPUs (AMD EPYC).", "r²SCAN relaxation of a molecule, in VASP, 2 runs (2 atoms): 20 to 36 s each on 16 vCPUs (Intel Xeon).", "r²SCAN single point of a molecule, in VASP (2 atoms): 18 s on 16 vCPUs (AMD EPYC).", "PBEsol relaxation of a molecule, in VASP, 2 runs (2 atoms): 10 to 11 s each on 16 vCPUs (Intel Xeon).", "PBEsol single point of a molecule, in VASP (2 atoms): 6 s on 16 vCPUs (Intel Xeon).", "RPBE relaxation of a molecule, in VASP, 2 runs (2 atoms): 8 to 14 s each on 16 vCPUs (AMD EPYC).", "RPBE single point of a molecule, in VASP (2 atoms): 9 s on 16 vCPUs (AMD EPYC)."]}